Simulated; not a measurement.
{"material": "amorphous Al₇₂B₂₃Ca₅ oxide", "family": "silicate glasses and oxynitrides", "design": {"base": "Al", "second": "Ca", "second_percent": 5, "third": "B", "third_percent": 23, "fourth": null, "fourth_percent": 0, "nitrogen": 0}, "nominal_atomic_percent": {"Al": 29.09, "B": 9.29, "Ca": 2.02, "O": 59.6}, "method": "One cell of this glass, which learned potentials quenched from the melt and DFT then relaxed. One cell's values scatter about the glass's. Springs kept the hot anions from pairing. So fast a quench leaves more disorder than a real glass has, and the composition may really crystallise or unmix. VASP then calculated the cells in r²SCAN+rVV10 at one k-point, without spin. A cell counts as relaxed if no force is over 0.15 eV/Å. A learned potential proposes how the ions follow a strain or a field, and directions in which it slides are pinned. That can leave one cell's modulus a fifth too high. The moduli are Voigt's averages, an upper bound. Neighbours are counted within 1.32 times the cation's usual distance to its three nearest anions, and their means are over the cations. The mean bond length averages each kind of bond's median. The formation energy is from the elements' crystals and molecules, whose runs had their own cutoff and k-meshes, with no correction. The electrons' responses are plain r²SCAN's. The spectrum is of independent electrons on a finer mesh, with the empty bands raised by HSE06's shift. Tauc's line is fitted where α is 30,000 to 200,000 per cm, and no gap is given where it ends well below the cells' lowest transitions. The index is at 633 nm, from ε∞ in a finite field, with that spectrum's dispersion.", "check_against_measurements": {"summary": "Against measurements on dense films and bulk glasses of oxides and oxynitrides, this method's mean error, and its root-mean-square error in a change, were: density 1% low and 5% (45 cases); Young's modulus 18% low and 21% (29 cases); index 1% high and 3% (34 cases); dielectric constant κ 3% low and 37% (76 cases); Tauc gap 13% low and 23% (31 cases, and 1 with no value). Over amorphous materials of all sorts, they were 1% high and 2% for 50 bond lengths, and 1% high and 13% for 53 coordination numbers. No formation energy or thermal conductivity was compared.", "properties": {"density": {"bar": "met", "least_change_taken_as_resolved": "12%"}, "Young's modulus": {"bar": "missed, with an error in a change of 21% (23% among films), against a bar of 11% and 64% for predicting no change", "least_change_taken_as_resolved": "26%"}, "refractive index": {"bar": "missed, with an error in a change of 4.1% among films, against a bar of 3.5% and 19% for predicting no change", "least_change_taken_as_resolved": "7%"}, "dielectric constant κ": {"bar": "missed, with an error in a change of 37% (45% among films), against a bar of 15% and 90% for predicting no change", "least_change_taken_as_resolved": "45%"}, "Tauc gap": {"bar": "missed, with an error in a change of 23%, against a bar of 9% and 39% for predicting no change", "least_change_taken_as_resolved": "26%"}, "mean bond length": {"bar": "missed, with an error in a change of 2.7% among films, against a bar of 2% and 22% for predicting no change", "least_change_taken_as_resolved": "4%"}, "mean coordination number": {"bar": "missed, with an error in a change of 13% (15% among films), against a bar of 10% and 69% for predicting no change", "least_change_taken_as_resolved": "17%"}}}, "atoms_in_the_cell": {"Al": 29, "B": 9, "Ca": 2, "O": 59}, "density_g_per_cm3": 2.968, "youngs_modulus_gpa": 134.974, "mean_coordination": 4.475, "mean_bond_length_angstrom": 1.79, "formation_energy_ev_per_atom": -3.096, "static_dielectric_constant": 7.952, "refractive_index": 1.648, "tauc_gap_ev": 6.005, "bulk_modulus_gpa": 96.937, "shear_modulus_gpa": 53.226, "electronic_dielectric_constant": 2.678, "hse06_gap_between_levels_at_gamma_ev": 5.533, "failures": [], "structure_from_the_learned_potential": {"cubic_cell_side_angstrom": 10.229, "positions_angstrom": {"Al": [[9.82, 5.61, 9.537], [6.724, 0.803, 6.201], [5.252, 3.066, 6.68], [8.486, 2.729, 5.222], [3.208, 9.201, 0.296], [1.061, 1.265, 6.185], [4.853, 9.824, 4.86], [1.173, 2.385, 3.634], [0.43, 4.042, 6.718], [3.551, 7.204, 5.946], [6.635, 3.079, 0.41], [4.282, 6.264, 0.437], [0.653, 0.476, 1.177], [8.91, 4.155, 2.107], [9.126, 9.614, 4.923], [3.974, 2.229, 4.222], [10.225, 8.254, 10.073], [4.899, 5.841, 8.053], [2.962, 7.111, 2.842], [2.791, 9.228, 7.459], [1.975, 6.276, 8.383], [6.723, 7.665, 6.297], [1.985, 10.025, 4.056], [7.627, 4.102, 7.727], [1.584, 1.65, 8.882], [2.599, 4.38, 2.033], [8.793, 6.941, 4.459], [7.359, 6.155, 0.332], [7.07, 8.463, 2.457]], "B": [[8.775, 8.31, 7.555], [4.16, 2.365, 9.331], [4.672, 10.049, 2.456], [6.771, 2.666, 2.941], [8.249, 10.005, 0.554], [0.441, 6.016, 3.495], [3.031, 4.461, 5.896], [0.609, 3.315, 0.804], [7.53, 1.333, 8.875]], "Ca": [[5.992, 8.908, 9.153], [5.744, 5.405, 3.514]], "O": [[7.203, 6.501, 5.05], [8.907, 4.079, 6.437], [4.982, 3.016, 10.22], [0.323, 6.739, 4.626], [3.509, 7.655, 1.147], [0.559, 10.011, 5.219], [2.762, 3.098, 3.174], [7.427, 2.708, 8.999], [6.969, 2.653, 6.335], [0.815, 2.51, 7.514], [1.482, 9.478, 0.216], [3.494, 5.79, 9.167], [3.411, 5.463, 6.749], [1.752, 4.291, 5.561], [8.196, 0.862, 5.189], [1.621, 5.783, 2.804], [5.931, 4.584, 7.434], [3.956, 6.739, 4.289], [5.112, 7.24, 6.957], [1.718, 0.338, 7.628], [6.933, 0.551, 7.953], [5.642, 9.329, 3.18], [8.942, 6.99, 0.292], [4.076, 3.651, 5.446], [9.371, 5.625, 3.067], [8.456, 8.55, 3.612], [7.31, 4.528, 1.203], [1.85, 3.89, 0.587], [7.143, 9.349, 0.921], [2.367, 1.454, 4.97], [1.116, 0.786, 2.799], [1.018, 6.839, 9.766], [2.15, 8.558, 3.221], [6.669, 6.872, 1.952], [3.893, 0.459, 3.433], [6.283, 9.306, 5.781], [0.537, 1.914, 0.148], [7.892, 3.326, 3.58], [3.808, 9.108, 8.882], [4.461, 10.088, 1.16], [3.48, 9.116, 5.734], [4.361, 2.41, 7.979], [0.027, 2.443, 5.031], [0.624, 5.177, 8.041], [9.7, 8.716, 8.417], [7.521, 7.855, 7.894], [7.062, 2.031, 1.774], [5.545, 2.884, 3.446], [8.136, 5.285, 8.923], [5.775, 6.481, 9.694], [3.08, 1.651, 9.746], [9.747, 4.197, 0.432], [2.25, 7.573, 7.204], [5.091, 1.268, 5.52], [0.192, 3.155, 2.31], [4.047, 5.339, 1.9], [9.47, 9.613, 1.033], [8.855, 8.319, 6.127], [8.258, 0.758, 9.858]]}}, "structure_relaxed_by_dft": {"cubic_cell_side_angstrom": 10.213, "positions_angstrom": {"Al": [[9.8, 5.608, 9.519], [6.721, 0.801, 6.183], [5.246, 3.054, 6.647], [8.474, 2.729, 5.209], [3.202, 9.174, 0.3], [1.06, 1.272, 6.182], [4.839, 9.814, 4.859], [1.176, 2.387, 3.637], [0.425, 4.047, 6.694], [3.539, 7.193, 5.944], [6.646, 3.076, 0.4], [4.29, 6.245, 0.444], [0.654, 0.472, 1.184], [8.897, 4.158, 2.11], [9.12, 9.593, 4.911], [3.97, 2.23, 4.204], [10.213, 8.239, 10.075], [4.887, 5.828, 8.043], [2.964, 7.099, 2.841], [2.772, 9.213, 7.452], [1.971, 6.261, 8.373], [6.7, 7.65, 6.29], [1.987, 10.01, 4.057], [7.615, 4.107, 7.703], [1.573, 1.657, 8.873], [2.59, 4.375, 2.024], [8.785, 6.924, 4.483], [7.345, 6.143, 0.328], [7.057, 8.434, 2.46]], "B": [[8.764, 8.29, 7.551], [4.149, 2.377, 9.301], [4.667, 10.034, 2.45], [6.767, 2.641, 2.925], [8.233, 9.985, 0.56], [0.448, 6.008, 3.5], [3.032, 4.46, 5.873], [0.606, 3.313, 0.801], [7.531, 1.332, 8.85]], "Ca": [[5.971, 8.906, 9.139], [5.74, 5.382, 3.515]], "O": [[7.184, 6.482, 5.05], [8.889, 4.095, 6.408], [4.995, 3.026, 10.176], [0.335, 6.712, 4.647], [3.509, 7.635, 1.152], [0.565, 9.995, 5.219], [2.76, 3.089, 3.156], [7.439, 2.711, 8.976], [6.971, 2.649, 6.322], [0.809, 2.522, 7.509], [1.48, 9.459, 0.223], [3.487, 5.78, 9.161], [3.395, 5.452, 6.749], [1.751, 4.28, 5.538], [8.191, 0.856, 5.172], [1.627, 5.778, 2.798], [5.916, 4.572, 7.417], [3.947, 6.723, 4.29], [5.094, 7.23, 6.952], [1.71, 0.346, 7.623], [6.919, 0.553, 7.931], [5.635, 9.311, 3.182], [8.923, 6.984, 0.3], [4.087, 3.664, 5.41], [9.354, 5.625, 3.071], [8.447, 8.523, 3.611], [7.298, 4.52, 1.209], [1.85, 3.89, 0.573], [7.126, 9.328, 0.929], [2.366, 1.46, 4.966], [1.117, 0.79, 2.803], [1.018, 6.825, 9.759], [2.152, 8.546, 3.217], [6.634, 6.852, 1.943], [3.882, 0.457, 3.433], [6.272, 9.29, 5.768], [0.528, 1.908, 0.152], [7.886, 3.312, 3.566], [3.794, 9.084, 8.868], [4.451, 10.07, 1.154], [3.468, 9.108, 5.735], [4.33, 2.417, 7.941], [0.028, 2.443, 5.032], [0.614, 5.181, 8.018], [9.684, 8.705, 8.418], [7.502, 7.846, 7.881], [7.063, 2.01, 1.753], [5.538, 2.86, 3.427], [8.121, 5.283, 8.907], [5.769, 6.463, 9.67], [3.073, 1.66, 9.735], [9.727, 4.195, 0.433], [2.236, 7.562, 7.197], [5.087, 1.277, 5.512], [0.198, 3.161, 2.318], [4.046, 5.321, 1.905], [9.457, 9.598, 1.047], [8.851, 8.294, 6.114], [8.241, 0.742, 9.835]]}}, "run_times": ["melt and quench on the learned potential PET-MAD-S 1.6 (with VASP's single points, to correct its pressure), 6 runs (99 atoms): 5,224 to 6,038 s each on 4 vCPUs (AMD EPYC).", "r²SCAN+rVV10 relaxation in VASP, 6 runs (99 atoms): 237 to 1,113 s each on 16 vCPUs (AMD EPYC, Intel Xeon).", "r²SCAN response to a field in VASP, 4 runs (99 atoms): 608 to 1,198 s each on 16 vCPUs (AMD EPYC, Intel Xeon).", "r²SCAN+rVV10 force constants in VASP, 4 runs (99 atoms): 351 to 543 s each on 16 vCPUs (AMD EPYC).", "r²SCAN+rVV10 elastic constants in VASP, 6 runs (99 atoms): 620 to 1,027 s each on 16 vCPUs (AMD EPYC, Intel Xeon).", "HSE06 levels in VASP, 4 runs (99 atoms): 94 to 122 s each on 16 vCPUs (AMD EPYC, Intel Xeon).", "r²SCAN optical spectrum in VASP, 4 runs (99 atoms): 240 to 527 s each on 16 vCPUs (AMD EPYC, Intel Xeon)."]}